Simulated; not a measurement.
{"formula": "CuMgRhF6", "space_group": "P4_2nm", "property": "band gap", "method": {"name": "HSE06, without phonons or spin–orbit coupling, but for the values that name the coupling", "program": "dft", "known_error": "In our tests on 13 compounds of Ru, Rh or Os without moments, to which it gave under 2.3 eV, HSE06's gap was always wider than the measured one, by 0.35 eV on average."}, "structure": {"cell": {"a": 4.743, "c": 9.465}, "sites": [["Cu", "2a", 0, 0, 0], ["Mg", "2a", 0, 0, 0.3308], ["Rh", "2a", 0, 0, 0.6656], ["F", "4c", 0.1903, 0.1903, 0.4995], ["F", "4c", 0.1988, 0.1988, 0.1718], ["F", "4c", 0.2032, 0.2032, 0.8253]], "relaxed_in": "r²SCAN", "starting_structure": "a calculated one from the Alexandria database"}, "values": {"band_gap_eV": 1.35, "gap_type": "indirect", "valence_top_at": "X", "conduction_bottom_at": "A", "least_direct_gap_eV": 1.38, "least_direct_gap_at": "A", "band_gap_with_spin_orbit_eV": 1.34}, "ground_state": {"method": "r²SCAN", "program": "dft", "energy_above_hull_meV_per_atom": 109, "band_gap_eV": 0.52, "magnetic_order": "none"}, "notes_on_the_results": {"notes": ["The gap with spin–orbit coupling is HSE06's, less the 0.01 eV that the coupling takes from the gap in r²SCAN on this structure."]}, "run_times": {"this_property": ["HSE06 single point with band energies (18 atoms, 64 k-points, bands at 3 k-points): 40 s on 16 vCPUs (AMD EPYC).", "r²SCAN+SOC single point with band energies (18 atoms, 64 k-points, with a search for the band edges over many further k-points): 56 s on 16 vCPUs (AMD EPYC).", "Together these used 26 vCPU-minutes.", "Of these, the runs added for a study of the band edges with spin–orbit coupling (methods run: r²SCAN+SOC) used 15 vCPU-minutes.", "A calculation may also rest on runs that weren't added for it."]}}